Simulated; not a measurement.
{"formula": "KGaSnSe4", "space_group": "I222", "property": "relaxed structure and ground state", "method": {"name": "r²SCANh", "program": "dft", "in_general": "The crystal is relaxed with density functional theory in a plane-wave PAW code, using r²SCANh, a hybrid of r²SCAN with a tenth of exact exchange, with spin. DFT starts from a learned potential's guess (PET-MAD or PET-OMat) where that lies near the starting structure, and from the starting structure too where the guess goes far. A few collinear magnetic orders are tried wherever a moment survives, and the relaxation keeps the starting symmetry unless such an order lowers it. All this is at 0 K, for perfectly ordered crystals, without zero-point energy, spin–orbit coupling, a Hubbard U or long-range dispersion forces. Here r²SCAN relaxes each crystal first and searches its magnetic orders. r²SCANh then relaxes it again on a coarser k-mesh, and its energy is corrected to the usual mesh by the change that r²SCAN shows between the two. That leaves an error of about 2 meV per atom in an insulator, and up to 20 in a metal. Where both functionals give a crystal no moments and a gap of over 0.15 eV, and r²SCAN shows that the coarser mesh displaces its structure, that is corrected in the same way.", "caveats": ["The real crystal is tetragonal, of the TlSe type, with Ga and Sn mixed on one site and half its K sites empty. This is an ordered model of it, in I222."]}, "structure": {"cell": {"a": 6.454, "b": 8.324, "c": 8.286}, "sites": [["K", "2a", 0, 0, 0], ["Ga", "2c", 0, 0, 0.5], ["Sn", "2d", 0, 0.5, 0], ["Se", "8k", 0.2375, 0.162, 0.6586]], "relaxed_in": "r²SCANh", "starting_structure": "a guess, made by ordering the partly filled sites of an entry of the Crystallography Open Database", "before_relaxation": {"space_group": "I222", "cell": {"a": 6.403, "b": 8.186, "c": 8.186}, "sites": [["K", "2a", 0, 0, 0], ["Ga", "2c", 0, 0, 0.5], ["Sn", "2d", 0, 0.5, 0], ["Se", "8k", 0.235, 0.1625, 0.6625]]}}, "values": {"volume_Å3_per_atom": 31.79, "density_g_per_cm3": 4.05, "formation_energy_eV_per_atom": -0.868, "band_gap_eV": 2.75, "least_direct_gap_eV": 2.75, "magnetic_order": "none"}, "notes_on_the_results": {"notes": ["Relaxed KGaSnSe₄: space group I222, 7 atoms in the primitive cell, 31.79 Å³ per atom, 4.05 g/cm³", "Neighbours: K has 8 Se (4 at 3.49 and 4 at 3.54 Å). Ga has 4 Se at 2.43 Å [GaSe₄ tetrahedron, angles 102 to 114°]. Sn has 4 Se at 2.53 Å [SnSe₄ tetrahedron, angles 96 to 118°]. Se has 1 Ga at 2.43 Å, 1 Sn at 2.53 Å (Ga–Se–Sn 81°) and 2 K at 3.49 and 3.54 Å. The shortest Ga–Sn distance is 3.23 Å.", "Formation energy: −0.868 eV per atom, from bcc K (space group Im-3m), α-Ga (space group Cmce), grey Sn (space group Fd-3m) and trigonal Se (space group P3_121).", "Magnetism: no moments.", "r²SCAN had relaxed the crystal to 31.82 Å³ per atom.", "Band gap (r²SCANh): 2.75 eV, direct, at the zone-boundary point k = (0, 1, 0). On this structure r²SCAN's gap is 2.14 eV, and direct. Here k is in the reciprocal axes of the conventional cell."]}, "run_times": {"this_calculation": ["The learned potential PET-MAD, first guess at the structure, which DFT may not use (7 atoms): 12 s on 4 vCPUs (AMD EPYC).", "r²SCAN single point, 4 runs (7 atoms): from 5 s (3×3×3 k-mesh) to 12 s (192 k-points) on 4 vCPUs (AMD EPYC), summing to 37 s.", "r²SCAN relaxation (7 atoms, 45 k-points, 5 steps): 14 s on 4 vCPUs (AMD EPYC).", "r²SCANh relaxation (7 atoms, 3×3×3 k-mesh, 5 steps): 33 s on 16 vCPUs (Intel Xeon).", "r²SCAN single point with band energies, 2 runs (7 atoms, 45 k-points): 6 s (bands at 10 k-points) and 11 s (bands at 51 k-points) on 4 vCPUs (AMD EPYC).", "r²SCANh single point with band energies (7 atoms, 45 k-points, bands at 5 k-points): 35 s on 16 vCPUs (Intel Xeon).", "Together these used 23 vCPU-minutes."]}}